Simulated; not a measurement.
{"formula": "HfAl3", "space_group": "I4/mmm", "property": "Seebeck coefficient against doping and temperature", "of": {"carriers": "holes"}, "method": {"name": "Boltzmann equation at a constant relaxation time, on HSE06's bands with spin–orbit coupling, as our own script fitted them to its levels and r²SCAN's", "program": "Our DFT code and BoltzTraP2 26.3.1", "known_error": "In our tests on five undoped semimetals at 300 K, it had the wrong sign in two, and missed the measured coefficients by 8 to 79 μV/K, while it gave another, Fe₂VAl, a false gap of about 1 eV. In later tests with our DFT code on ScAs and WSi₂, whose bands overlap by over 1 eV, it had the right signs, and missed their small coefficients by up to 7 μV/K. Our only test on a doped crystal whose bands overlap by over 0.1 eV in r²SCAN was Cu₃SbSe₄, which is really a semiconductor, and there it missed measured coefficients by up to 370 μV/K."}, "notes": ["Each mass is that of one parabolic band with as many holes and the same conductivity or Seebeck coefficient. Those are of the holes alone, and count the undoped crystal's own among them. The Seebeck mass is null where no such band was found.", "The values without an axis are for grains of all orientations side by side.", "While one sign of carrier conducts, the coefficient depends on how the relaxation time changes with energy, and not on its length. The second set of values has scattering in proportion to the density of states, which in doped crystals missed measurements by more, nearly always falling short, and sometimes had the wrong sign. Among undoped semimetals it had the measured sign in CoSi, NbP, NbAs, TaAs and ScAs, but on r²SCAN's bands not in Fe₂VAl.", "Doping only moves the Fermi level in the static crystal's bands, which is crude at 10²¹ per cm³. Phonon drag and polarons are left out, and whether the crystal can be so doped or so heated isn't calculated."], "caution": "Some of these results are doubtful; see the notes after them.", "structure": {"cell": {"a": 3.974, "c": 17.07}, "sites": [["Hf", "4e", 0, 0, 0.1194], ["Al", "4c", 0, 0.5, 0], ["Al", "4d", 0, 0.5, 0.25], ["Al", "4e", 0, 0, 0.3749]], "relaxed_in": "r²SCAN", "starting_structure": "a calculated one from the Materials Project"}, "values": {"seebeck_coefficient_microvolt_per_K": null}, "ground_state": {"method": "r²SCAN", "program": "our DFT code", "energy_above_hull_meV_per_atom": 0, "magnetic_order": "none"}, "notes_on_the_results": {"notes": ["The interpolation misses further points by about 13 meV, which is more than our check allows. So the figures are only a guide, and aren't counted as this crystal's values.", "The bands are r²SCAN's, corrected by a fit to HSE06's own levels at 54 k-points. Near the edges the fit misses a point that is left out of it by about 6 meV, on average.", "The bands have an overlap of 2.75 eV, against an overlap of 2.47 eV in r²SCAN with spin–orbit coupling. A narrow gap or an overlap can change much with the method, and these results with it.", "Within 0.3 eV of their top, the valence bands have maxima at a point near k = (0.36, 0, 0.99) (4 valleys) and at Γ (one valley, 0.16 eV lower). Here k is in the reciprocal axes of the conventional cell. Valleys with a barrier of under 15 meV between them count as one.", "BoltzTraP2 interpolated the bands from 799 k-points that symmetry leaves distinct, and misses further points in and around the overlap by about 13 meV.", "If the real crystal has a gap, even HSE06 may leave it too narrow or closed, since the structure was relaxed without one, which can move the bonds that set it.", "The undoped crystal's own electrons and holes change the coefficient by 10 μV/K or more up to 10²¹ per cm³ at 300 K, up to 10²¹ at 600 K and up to 10²¹ at 900 K, and the second set's often at heavier doping and lower temperature too. Those values, of which some even have their sign reversed, hang on the overlap, and on giving electrons and holes the same relaxation time.", "The undoped values hang on the overlap, and the coefficient above all on the assumption that electrons and holes have the same relaxation time.", "The highest power factor is sought among the dopings of 10¹⁷ to 10²¹ per cm³ that give the coefficient the carriers' own sign, and leave the Fermi level within 0.5 eV of the overlap. At 300, 600 and 900 K it is still rising at one of those limits. At 300, 600 and 900 K its coefficient is under 100 μV/K in size, so the carriers' own conduction of heat would leave a poor thermoelectric.", "The remaining notes are on the crystal's structure and ground state.", "Only estimates put some other structures of this formula higher, so one may still be lower. They rest partly on a stored DFT result in ABINIT's r²SCAN, shifted by a fit to the scale of our DFT code's r²SCAN, and partly on a structure that a learned potential relaxed, and DFT didn't."]}, "run_times": {"this_property": ["Our DFT code, r²SCAN+SOC single point with band energies, 11 runs (8 atoms, 512 k-points): from 9 s (bands at 55 k-points) to 25 s (bands at 126 k-points) on 16 vCPUs (AMD EPYC), summing to 3.0 min.", "Gaussian-process model of a hybrid's correction to the bands, 4 runs: 1 to 2 s each on 4 vCPUs (Intel Xeon), summing to 7 s.", "Our DFT code, HSE06+SOC single point with band energies, 3 runs (8 atoms, 75 k-points, light settings): from 4.5 min to 8.4 min (both of those: bands at 12 k-points) on 16 vCPUs, summing to 21 min.", "BoltzTraP2, band interpolation and Boltzmann transport (8 atoms, 16 bands, 799 irreducible k-points): 36 s on 4 vCPUs (Intel Xeon).", "BoltzTraP2, band interpolation and search for valleys (8 atoms, 16 bands, 799 irreducible k-points): 26 s on 4 vCPUs (Intel Xeon).", "Together these used 6.5 vCPU-hours."]}}